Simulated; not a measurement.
{"formula": "PtCuAuIn", "space_group": "I-4m2", "property": "orbital make-up of the electronic states", "method": {"name": "r²SCAN, with Löwdin's projections of the states", "program": "our DFT code", "known_error": "In our tests on 61 crystals, our DFT code and VASP agreed within 0.05 eV on a centre and 1 point on a share nine times in ten, but another choice of orbitals often changes a share by 10 to 60% of itself, and typically moves a centre by 0.1 eV, or by 0.3 for an early metal's d and 0.7 for a metal's p."}, "notes": ["Our DFT code projects the states on free atoms' orbitals, made orthogonal by Löwdin's method, and our own script averages over energy, so counts and shares are approximate.", "A shell's centre is the mean energy of the middle 80% of its filled states, over all its element's atoms, and its marks are the means around their 10% and 90% points. Its count includes its share of the bonds, so a formally empty shell has one too.", "Energies are from the Fermi level, and states are counted down to −12 eV, or −17 for In 5s and In 5p. A shell may have gaps between its marks, so its centre is a mean and needn't be a level. Weight in a distant band can pull a mark far out, and the centre too.", "Densities of states are of both spins, and are converged to about 5%, except beside narrow peaks and in dips. Those at the Fermi level are averaged over about 0.1 eV, so beside a steep edge they take in its tail.", "The rest of the states lies in shells that aren't named, such as most elements' outer s, or in no orbital, as between the atoms. Most metals' empty p shells aren't projected on, so their neighbours' counts and shares take in part of that weight.", "These states are calculated without spin–orbit coupling, which would split Au 5d, In 5p and Pt 5d."], "structure": {"cell": {"a": 4.015, "c": 7.965}, "sites": [["Pt", "2a", 0, 0, 0], ["Cu", "2c", 0, 0.5, 0.25], ["Au", "2b", 0, 0, 0.5], ["In", "2d", 0, 0.5, 0.75]], "relaxed_in": "r²SCAN", "starting_structure": "a calculated one from the Alexandria database"}, "values": {"filled_shells": {"Pt 5d": {"electrons_per_atom": 9.1, "centre_eV": -3.38, "lower_mark_eV": -5.9, "upper_mark_eV": -1.7}, "Cu 3d": {"electrons_per_atom": 9.8, "centre_eV": -2.78, "lower_mark_eV": -4.2, "upper_mark_eV": -1.8}, "Au 5d": {"electrons_per_atom": 9.6, "centre_eV": -5.34, "lower_mark_eV": -6.6, "upper_mark_eV": -2.9}, "In 5s": {"electrons_per_atom": 1.2, "centre_eV": -6.83, "lower_mark_eV": -9.5, "upper_mark_eV": -1.6}, "In 5p": {"electrons_per_atom": 2.4, "centre_eV": -4.45, "lower_mark_eV": -7.7, "upper_mark_eV": -0.8}}, "states_at_the_fermi_level_per_eV_per_atom": 0.28, "mean_states_per_eV_per_atom_in_ranges_from_the_fermi_level": {"−1.5 to 0 eV": 0.32, "−0.3 to 0 eV": 0.26, "0 to 0.3 eV": 0.35, "0 to 1.5 eV": 0.3}, "shares_at_the_fermi_level_percent": {"In 5p": 34, "Pt 5d": 20, "Au 5d": 9, "Cu 3d": 8, "In 5s": 7, "the rest": 23}, "states_at_the_fermi_level_per_eV_per_atom_of_its_element": {"Pt 5d": 0.22, "Cu 3d": 0.087, "Au 5d": 0.1, "In 5s": 0.079, "In 5p": 0.38}}, "ground_state": {"method": "r²SCAN", "program": "our DFT code", "energy_above_hull_meV_per_atom": 84, "magnetic_order": "none"}, "notes_on_the_results": {"notes": ["Within 1.5 eV of the Fermi level the density of states, per eV and atom and averaged over about 0.1 eV, is highest (0.53) at the lower end of that range. Within 1.5 eV of the Fermi level it is lowest (0.17) at the upper end of that range."]}, "run_times": {"this_property": ["Our DFT code, r²SCAN single point with density of states (4 atoms, 10×10×10 k-mesh, 18×18×18 k-mesh for the density of states): 98 s on 4 vCPUs (Intel Xeon)."]}}